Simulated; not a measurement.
{"formula": "PuFeH4", "space_group": "Cmcm", "property": "band gap", "method": {"name": "HSE06, without phonons or spin–orbit coupling", "program": "dft", "known_error": "In our tests HSE06 closed several narrow gaps, of up to 0.3 eV, and an optical one of 0.75 eV. A zero can also be false where the real crystal has a lower symmetry."}, "notes": ["The run keeps the crystal's symmetry, so it could miss a gap that needs orbitals or charges to order.", "The remaining notes are on the crystal's structure and ground state.", "A partly filled 5f shell has several states in r²SCAN, and a calculation can end in one that is up to 0.1 eV per atom above the lowest, with another gap and another ranking of the magnetic orders. In our tests, r²SCAN's volumes for metals with moments on plutonium ran from 6% too small to 10% too large.", "The ground state's moments on plutonium are the spins alone, without the orbital moments that spin–orbit coupling brings. The real moments on plutonium, and their order, may be quite different, and in many such metals they vanish.", "DFT can miss strong correlation in the 5f bands of plutonium, so the real states at the Fermi level may be quite different.", "r²SCAN can give a metal moments that are too large, or that the real one lacks, and can choose the wrong order.", "r²SCAN puts the magnetic metals Cr, Fe and Co too low in energy beside many of their compounds, so this crystal's energy above the hull may be too high."], "caution": "The crystal's structure or ground state is in some doubt; see the notes after the results.", "structure": {"cell": {"a": 3.771, "b": 11.729, "c": 4.816}, "sites": [["Pu", "4c", 0, 0.3667, 0.25], ["Fe", "4c", 0, 0.0995, 0.25], ["H", "4a", 0, 0, 0], ["H", "4c", 0, 0.5812, 0.25], ["H", "8f", 0, 0.1934, -0.0073]], "relaxed_in": "r²SCAN", "starting_structure": "a calculated one from the Alexandria database"}, "values": {"band_gap_eV": 0.0}, "ground_state": {"method": "r²SCAN", "program": "dft", "energy_above_hull_meV_per_atom": 60, "band_gap_eV": 0.0, "band_gap_with_spin_orbit_eV": 0.0, "magnetic_order": "antiferromagnetic"}, "notes_on_the_results": {"notes": ["The valence and conduction bands overlap, by at least 0.32 eV.", "The remaining notes are on the crystal's structure and ground state.", "In its magnetic order, a distortion shifts atoms by up to 0.06 Å, which is averaged out in the structure that is given.", "The ground state's bands, in r²SCAN, touch or overlap only slightly, and that functional can close a real gap."]}, "run_times": {"this_property": ["HSE06 single point with band energies, 2 runs (24 atoms, 72 k-points, bands at 10 k-points, spin-polarised): 16 to 20 min each on 16 vCPUs (Intel Xeon).", "PBEsol+U single point, 5 runs (24 atoms, 12 k-points, spin-polarised): 14 to 35 s each on 4 vCPUs (Intel Xeon), summing to 2.0 min.", "PBEsol+U search for the lowest filling of the orbitals (24 atoms, 12 k-points, spin-polarised, light settings): 79 s on 4 vCPUs (Intel Xeon).", "Together these used 9.9 vCPU-hours."]}}